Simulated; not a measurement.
{"material": "rutile TiO₂ with 1 Ba for Ti and 2 interstitial H in 16 formula units, in the lowest arrangement found, stress-free", "wanted": "its permittivity, soft modes and gap, as a capacitor's dielectric", "series": ["rutile TiO₂ with 1 Ba for Ti in 16 formula units, made neutral, in the lowest arrangement found, stress-free: what makes it neutral changes", "rutile TiO₂ with 1 M for Ti and 2 interstitial H in 16 formula units, in the lowest arrangement found, stress-free: M changes", "rutile TiO₂ with n times 1 Ba for Ti and 2 interstitial H, in the lowest arrangement found, stress-free: the share changes"], "method": "Plane-wave PAW DFT in VASP 6.6.1 (a patched build, r10 and r13), at 0 K and without spin, in a neutral periodic cell, Ti₁₅BaH₂O₃₂. It has a cutoff of 600 eV, mostly the GW potentials, a correction for Pulay stress, and 8 k-points, moved a quarter of a step off Γ. The learned potential PET-MAD relaxed all 294 distinct arrangements of the added and missing atoms. It then searched for distortions from 222 shaken starts, and PBEsol relaxed its lowest 6 minima and went on from the lowest. The arrangements had two searches, of which the second and longer favoured symmetric ones, and replaced the first only if PBEsol put it 3 meV per formula unit lower. Each functional relaxed the atoms and the lattice itself, and went on downhill wherever a vibration at Γ was unstable, alone or with a strain, whose stiffness was taken from the learned potential. So only distortions with this cell's period were tried. PBEsol had put another form of the rutile cell, with 1.1% less volume, within 2 meV per formula unit of its own, so r²SCAN+rVV10 and the LDA then relaxed it too. Since the functionals then had different forms of the rutile cell, PBEsol relaxed another functional's form too. That gave no minimum of this phase over 0.5 meV per formula unit below the one that each functional already had, which may be such a form itself. Each functional's values are for the lowest minimum of this phase that it reached, to within 0.5 meV per formula unit, and any force constants that it takes from PBEsol are for PBEsol's own relaxation of that form or of its start. Force constants are by central differences: along all 147 directions in PBEsol, and along the soft and polar ones (22 in r²SCAN+rVV10 and 34 in the LDA) in the others, with PBEsol's between the rest. Optical permittivities and Born charges are by perturbation theory, which VASP doesn't have for meta-GGAs. So each permittivity that is labelled r²SCAN+rVV10 has that functional's structure and forces, but PBEsol's optical part and Born charges on that structure. For fields of 1 MV/cm, the atoms are relaxed at fixed strain under the field's forces on their zero-field Born charges, with the symmetry that the field leaves. Gaps are on a finer mesh through Γ. A hybrid's is for the r²SCAN+rVV10 structure, as PBEsol's gap there plus the hybrid's change from it on a coarse mesh. The dielectric-dependent hybrid is PBE0 with its share of exact exchange set to 1 over PBEsol's mean optical permittivity there.", "definitions": "Permittivities are relative and at fixed strain, for one domain with classical ions at 0 K, and have no part from moving walls, hopping defects or carriers. a, b and c are the conventional axes of the ideal rutile structure, as this cell deforms them. Where it shears them, values along a, b and c are along the three perpendicular directions that lie nearest to them. A mean is a third of the trace. A numerical range is for every force constant being 0.1 eV/Å² stiffer or softer, and a permittivity is given as over a value where a direction that carries a dipole is too flat to resolve. The permittivity between two fields is the change in electric displacement over the change in field, each applied to the relaxed cell. An axis's soft mode is the lowest transverse vibration that gives at least a tenth of the ions' permittivity along it, or else the one that gives most. Where several give about a tenth, a slight change in the forces can change which that is. A negative frequency is an imaginary one. A polar distortion is one that allows a polarisation which the ions on their ideal sites wouldn't, and may be only a dopant's off-centring. Shifts are from the nearest ideal sites, less the anions' mean shift. Their polarisation has no part from the electrons, and includes that of the atoms that move around a dopant or vacancy, which isn't ferroelectricity. Space groups hold within 0.012 Å, and coordinations are Hoppe's effective ones. A cell's framework is the bonds of the cations on Ti's sites, up to 1.3 times each one's mean length. The cell counts as its phase while it keeps most of the ideal framework's bonds, gains few others, and keeps roughly its shape, so it may be tilted, distorted, or rebuilt around a dopant.", "known_errors": ["Against measurements, where the first method is judged by marks that were set beforehand. In these checks alone, a cell with any polar distortion counts as having a 1/ε of 0, since none of the measured crystals is ferroelectric.", "1/ε of rutile, anatase, SnO₂ and GeO₂ at room temperature, in r²SCAN+rVV10, PBEsol and the LDA: 7 values are off by a mean 27%, 31% and 21%, or with signs −23%, −31% and −19% (mark 20%). That misses.", "1/ε of rutile, titanates and BaZrO₃ under 50 K, in r²SCAN+rVV10, PBEsol and the LDA: 6 values are off by a mean 32%, 49% and 31%, or with signs −27%, −49% and −2.7% (mark 20%). That misses.", "1/ε between undoped oxides or their axes, in r²SCAN+rVV10, PBEsol and the LDA: 20 changes are off by 23%, 24% and 26% of their mean size (mark 50%); the sign is right in 20, 20 and 20 of 20 (mark 80%). That passes. Scored again afterwards, with each polar cell's own permittivity: 20 changes are off by 24%, 26% and 26% of their mean size; the sign is right in 20, 19 and 20 of 20.", "1/ε with doping or alloying, in rutile, perovskites and MgO, where Al in rutile has only a sign, in r²SCAN+rVV10, PBEsol and the LDA: 7 changes are off by 132%, 122% and 136% of their mean size (mark 50%); the sign is right in 8, 5 and 7 of 10 (mark 80%). That misses. Scored again afterwards, with each polar cell's own permittivity: 7 changes are off by 62%, 72% and 63% of their mean size; the sign is right in 8, 6 and 7 of 10.", "SrTiO₃'s permittivity between ±1 MV/cm at room temperature, from a fit that is probably extrapolated, and which of two directions in rutile a field lowers more, in r²SCAN+rVV10, PBEsol and the LDA: 1 value is off by 39%, 54% and 17%, or with signs 39%, 54% and 17% (mark 30%); the sign is right in 1, 1 and 1 of 1 (mark 100%). That misses.", "Undoped oxides' soft modes at room temperature, in r²SCAN+rVV10, PBEsol and the LDA: 11 values are off by a mean 17%, 27% and 15%, or with signs −14%, −27% and −9% (mark 15%). That misses.", "Undoped oxides' lattice constants at room temperature, in r²SCAN+rVV10, PBEsol and the LDA: 12 values are off by a mean 0.2%, 0.3% and 1.2%, or with signs −0.2%, −0.3% and −1.2% (mark 0.5%). That passes.", "Undoped oxides' optical permittivity, which for the first method is PBEsol's on its structure, in r²SCAN+rVV10, PBEsol and the LDA: 7 values are off by a mean 15%, 16% and 15%, or with signs 15%, 16% and 15% (mark 10%). That misses.", "Undoped oxides' gaps, mostly optical ones, in HSE06, the dielectric-dependent hybrid, r²SCAN+rVV10, PBEsol and the LDA: 18 values are off by a mean 8%, 6%, 29%, 42% and 40%, or with signs −2.6%, 3.0%, −29%, −42% and −40% (mark 10%); 11 changes are off by 38%, 20%, 38%, 48% and 43% of their mean size (mark 50%); the sign is right in 10, 11, 10, 9 and 10 of 11 (mark 80%). That passes.", "Undoped rutile TiO₂ is much too soft here. Its permittivity in r²SCAN+rVV10 is about 270 along a and 440 along c, against a measured 90 and 167 at room temperature, and 115 and 251 at 4 K (Samara and Peercy). So it probably turns polar too readily with strain or dopants. In PBEsol even the stress-free crystal distorts, by its vibration at (½, ½, ¼), which the real one doesn't.", "A ferroelectric cell's permittivity is that of one frozen domain. So a dopant or strain that makes it more polar can lower it here, and yet raise it at room temperature, by bringing the Curie point nearer. No such permittivity has a check against measurements.", "A finer k-mesh moved a soft mode's force constant by up to 0.1 eV/Å² in rutile, anatase and SrTiO₃, which is about 3% of a permittivity of 100, and 30% of one of 1,000. Equivalent axes can differ by as much. Four cases were repeated whole on finer meshes, which moved their gaps by under 1%.", "In the first 63 repeats in Quantum ESPRESSO, with other potentials, PBEsol's 1/ε differed by a median 3%. Soft crystals differed more: KTaO₃'s permittivity was about 330 here and 2,500 there, and BaO's 109 and 75.", "A doped cell is one arrangement, and not an average over them. So the arrangement, and the cell's shape, can decide the sign of a change, and of a trend with the share.", "The learned potential slightly favours polar forms. Of the first 135 cells that were searched again from another seed, two ended lower, by 1 and 4 meV per formula unit. "], "doubts": ["Some of these results are doubtful; see the notes after them."], "static_permittivity_along_a_b_c": {"r²SCAN+rVV10": [90.8, 95.9, 148], "PBEsol": [94.1, 94.7, 110], "LDA": [105, 107, 149]}, "mean_static_permittivity": {"r²SCAN+rVV10": 111, "PBEsol": 99.6, "LDA": 120}, "principal_static_permittivities": {"r²SCAN+rVV10": [75.6, 106, 152], "PBEsol": [47.5, 105, 147], "LDA": [96.7, 114, 150]}, "optical_permittivity_along_a_b_c": {"PBEsol on the r²SCAN+rVV10 structure": [6.64, 6.59, 7.58], "PBEsol": [6.4, 6.35, 7.39], "LDA": [6.88, 6.78, 7.75]}, "along each form's most polarisable axis (c in r²SCAN+rVV10 and the LDA, by r²SCAN+rVV10's values; c in PBEsol)": {"static_permittivity's_numerical_range": {"r²SCAN+rVV10": [139, 159], "PBEsol": [105, 117], "LDA": [141, 158]}, "permittivity_between_fields_of_±1_MV_per_cm": {"r²SCAN+rVV10": 139, "PBEsol": 110, "LDA": 143}, "polarisation_gained_in_each_field_uC_per_cm2": {"r²SCAN+rVV10": [11.62, 12.88], "PBEsol": [9.77, 9.51], "LDA": [11.72, 13.37]}, "energy_stored_in_each_field_J_per_cm3": {"r²SCAN+rVV10": [5.58, 6.37], "PBEsol": [4.89, 4.71], "LDA": [5.62, 6.68]}}, "soft_mode_along_a_b_c_per_cm": {"r²SCAN+rVV10": [106, 156, 77], "PBEsol": [98, 98, 101], "LDA": [93, 83, 83]}, "its_share_of_the_ions'_permittivity": {"r²SCAN+rVV10": [0.11, 0.13, 0.15], "PBEsol": [0.11, 0.13, 0.14], "LDA": [0.09, 0.16, 0.13]}, "the_cell's_lowest_and_highest_optical_vibration_per_cm": {"PBEsol": [46, 3314]}, "gap_eV": {"r²SCAN+rVV10": 2.45, "PBEsol": 2.2, "LDA": 2.02, "HSE06": 3.59, "dielectric-dependent hybrid": 3.35}, "dielectric-dependent_hybrid's_share_of_exact_exchange": 0.144, "space_group": {"r²SCAN+rVV10": "P1, whose arrangement is itself polar", "PBEsol": "P1, whose arrangement is itself polar", "LDA": "P1, whose arrangement is itself polar"}, "a_b_c_A": {"r²SCAN+rVV10": [4.745, 4.596, 3.03], "PBEsol": [4.783, 4.646, 3.014], "LDA": [4.707, 4.525, 2.996]}, "angles_deg": {"r²SCAN+rVV10": [90.3, 90.5, 87.8], "PBEsol": [89.3, 89.5, 86.3], "LDA": [90.2, 90.4, 88.3]}, "volume_per_formula_unit_A3": {"r²SCAN+rVV10": 33.01, "PBEsol": 33.41, "LDA": 31.89}, "mean_polar_shift_of_Ti_along_a_b_c_A": {"r²SCAN+rVV10": [-0.057, -0.012, 0.008], "PBEsol": [-0.064, -0.084, -0.032], "LDA": [-0.04, 0.004, 0.004]}, "polarisation_of_the_ions'_shifts_by_formal_charges_uC_per_cm2": {"r²SCAN+rVV10": 11.4, "PBEsol": 20.7, "LDA": 9.1}, "what_explains_them_in_r²SCAN+rVV10": {"by_element": {"Ti": {"mean_bond_A": 1.943, "shortest_bond_A": 1.789, "coordination": 5.4, "largest_shift_A": 0.36, "mean_PBEsol_born_charge_along_a_b_c_e": [5.81, 5.73, 6.89]}, "Ba": {"mean_bond_A": 2.447, "shortest_bond_A": 2.387, "coordination": 6.2, "largest_shift_A": 0.34, "mean_PBEsol_born_charge_along_a_b_c_e": [2.99, 2.82, 3.35]}, "O": {"largest_shift_A": 0.66, "mean_PBEsol_born_charge_along_a_b_c_e": [-2.85, -2.83, -3.36]}, "H": {"mean_bond_A": 0.981, "shortest_bond_A": 0.979, "coordination": 1.0, "largest_shift_A": 0.27, "mean_PBEsol_born_charge_along_a_b_c_e": [0.53, 0.82, 0.38]}}, "framework's_bonds": {"ideal": 96, "lost": 0, "new": 2}, "valence_edge": {"over_the_mean_potential_at_the_oxygen_cores_eV": 122.62, "elements'_shares": {"O": 0.95}}, "conduction_edge": {"over_the_mean_potential_at_the_oxygen_cores_eV": 125.07, "elements'_shares": {"Ti": 0.96}}}, "changes": {"from": "rutile TiO₂, stress-free", "1000 over the mean static permittivity": {"r²SCAN+rVV10": 5.9, "PBEsol": 7.9, "LDA": 4.2, "methods_agree_on_the_sign": "yes"}, "the permittivity between fields of ±1 MV/cm along the most polarisable axis": {"r²SCAN+rVV10": -165.0, "PBEsol": -305.0, "LDA": -129.0, "methods_agree_on_the_sign": "yes"}, "the gap, in eV": {"r²SCAN+rVV10": 0.24, "PBEsol": 0.33, "LDA": 0.18, "HSE06": 0.19, "dielectric-dependent hybrid": 0.35, "methods_agree_on_the_sign": "yes"}}, "r²SCAN+rVV10_structure": {"cell_A": [[4.809, 4.669, 6.029], [4.859, 4.7, -6.092], [-4.629, 4.522, -6.054]], "fractional_positions": {"Ti": "0.1208 0.3516 0.0058; 0.9870 0.0037 0.9817; 0.3744 0.0973 0.0149; 0.1302 0.9176 0.4932; 0.0054 0.4653 0.5119; 0.3762 0.6284 0.4971; 0.2664 0.2489 0.5105; 0.6099 0.3726 0.4980; 0.4914 0.9949 0.5085; 0.8632 0.1387 0.4899; 0.2441 0.7356 0.0065; 0.6400 0.8593 0.0208; 0.4995 0.5279 0.9757; 0.8866 0.6142 0.0092; 0.7380 0.2300 0.0112", "Ba": "0.7886 0.7334 0.5448", "O": "0.1081 0.1099 0.5077; 0.2412 0.2667 0.7046; 0.4740 0.0353 0.7012; 0.0286 0.4642 0.3022; 0.0899 0.6047 0.9874; 0.2680 0.2218 0.3036; 0.1473 0.1454 0.9958; 0.3718 0.3335 0.0389; 0.6126 0.0795 0.0303; 0.0173 0.9738 0.7967; 0.2675 0.7307 0.7928; 0.1285 0.6692 0.4606; 0.3516 0.8412 0.5057; 0.5102 0.4702 0.7950; 0.2189 0.7807 0.1862; 0.3913 0.4055 0.4856; 0.5753 0.5802 0.4958; 0.7629 0.2192 0.7987; 0.4661 0.5353 0.1834; 0.6421 0.1674 0.4740; 0.8471 0.3447 0.5078; 0.7231 0.2977 0.1801; 0.9763 0.0500 0.1841; 0.7081 0.8113 0.7307; 0.0509 0.4679 0.7353; 0.4900 0.9994 0.2933; 0.4114 0.8965 0.0121; 0.7922 0.6875 0.2908; 0.6437 0.6558 0.9885; 0.8635 0.8472 0.0273; 0.8920 0.4287 0.9640; 0.9092 0.9550 0.4609", "H": "0.4627 0.2679 0.1884; 0.0348 0.7365 0.3109"}}, "notes_on_the_results": {"doubts": ["The rutile cell ends in another form in PBEsol than in r²SCAN+rVV10 and the LDA, so their values are for different structures, in which some distances differ by about 1.3 Å or more, even at one volume.", "The rutile cell is partly rebuilt, since in r²SCAN+rVV10 and the LDA its framework has 2 bonds that the ideal phase lacks.", "The rutile cell is partly rebuilt, since in PBEsol its framework has 1 bond that the ideal phase lacks.", "The functionals differ more than twofold on the polarisation of its ions' shifts, so their static permittivities are for different states.", "In PBEsol the cell is polar, so its permittivity may be a frozen ferroelectric's, and far from that at room temperature."]}, "run_times": ["a search with the learned potential PET-MAD, 2 runs (50 atoms): 580 to 658 s each on 16 vCPUs (AMD EPYC).", "a search with the learned potential PET-MAD, 2 runs (50 atoms): 749 to 754 s each on 32 vCPUs (AMD EPYC, Intel Xeon).", "PBEsol relaxation in VASP, 14 runs (50 atoms): 429 to 1,291 s each on 32 vCPUs (AMD EPYC, Intel Xeon).", "PBEsol forces on displaced atoms in VASP, 57 runs (50 atoms): 1,054 to 3,606 s each on 32 vCPUs (AMD EPYC, Intel Xeon).", "r²SCAN+rVV10 relaxation in VASP, 8 runs (50 atoms): 849 to 2,230 s each on 32 vCPUs (AMD EPYC, Intel Xeon).", "PBEsol permittivity and Born charges by perturbation theory in VASP, 4 runs (50 atoms): 1,917 to 4,782 s each on 32 vCPUs (AMD EPYC, Intel Xeon).", "r²SCAN+rVV10 forces on displaced atoms in VASP, 30 runs (50 atoms): 765 to 2,422 s each on 32 vCPUs (AMD EPYC, Intel Xeon).", "LDA relaxation in VASP, 5 runs (50 atoms): 373 to 1,226 s each on 32 vCPUs (AMD EPYC, Intel Xeon).", "LDA forces on displaced atoms in VASP, 19 runs (50 atoms): 323 to 2,576 s each on 32 vCPUs (AMD EPYC, Intel Xeon).", "r²SCAN+rVV10 relaxation under constant forces in VASP, 4 runs (50 atoms): 1,780 to 2,741 s each on 32 vCPUs (AMD EPYC, Intel Xeon).", "r²SCAN+rVV10 levels on a fine mesh in VASP (50 atoms): 1,075 s on 32 vCPUs (Intel Xeon).", "PBEsol relaxation under constant forces in VASP, 2 runs (50 atoms): 918 to 997 s each on 32 vCPUs (AMD EPYC).", "PBEsol levels on a fine mesh in VASP, 4 runs (50 atoms): 955 to 1,060 s each on 32 vCPUs (AMD EPYC).", "LDA permittivity and Born charges by perturbation theory in VASP (50 atoms): 6,955 s on 32 vCPUs (Intel Xeon).", "LDA relaxation under constant forces in VASP, 3 runs (50 atoms): 629 to 1,239 s each on 32 vCPUs (AMD EPYC, Intel Xeon).", "LDA levels on a fine mesh in VASP (50 atoms): 594 s on 32 vCPUs (Intel Xeon).", "HSE06 single point in VASP, 3 runs (50 atoms): 1,707 to 2,580 s each on 32 vCPUs (AMD EPYC, Intel Xeon).", "dielectric-dependent hybrid single point in VASP (50 atoms): 1,415 s on 32 vCPUs (Intel Xeon)."]}